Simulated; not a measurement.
{"formula": "Sb3AsS6", "space_group": "Pmc2_1", "property": "surface energy and band edges", "of": {"face": "(0 1 3)", "terminations": ["S (out of AsS), with S at 0.11 Å, SbAs at 1.29 Å, S at 2.89 Å, S at 3.02 Å, S (out of AsS) at 3.63 Å, S at 3.74 Å, Sb (out of Sb2S) at 4.58 Å and Sb at 4.70 Å beneath it as cut", "SbS (out of Sb2S), with S at 0.54 Å, As (out of AsS) at 0.90 Å, S at 1.26 Å, S at 1.74 Å, S at 2.13 Å, S at 2.25 Å, Sb at 2.36 Å, S at 2.49 Å, Sb at 2.99 Å, S at 3.08 Å, Sb at 3.46 Å, Sb2S at 3.61 Å, S at 4.17 Å, As (out of AsS) at 4.53 Å and S at 4.89 Å beneath it as cut"]}, "method": {"name": "r²SCAN+rVV10 on a slab", "program": "dft"}, "notes": ["The cut isn't flat, but goes round some atoms.", "The cut breaks only long contacts, 1.5 Sb–S (3.13 Å) per nm², for the two new faces together.", "The slab's two sides differ, so its energy and stress are their means, and any pair of numbers is in the order of the terminations.", "The slab is bare and stoichiometric. A learned potential (PET-OMat) chose its cut.", "The values leave out spin–orbit coupling.", "The remaining notes are on the crystal's structure and ground state.", "Without spin–orbit coupling, a narrow gap in r²SCAN+rVV10 of a compound of Sb, Te, Hg or Tl can be too wide as well as too narrow."], "caution": "Some of these results are doubtful; see the notes after them.", "structure": {"cell": {"a": 3.766, "b": 11.061, "c": 11.528}, "sites": [["Sb", "2a", 0, 0.0827, 0], ["Sb", "2a", 0, 0.2861, 0.3198], ["Sb", "2b", 0.5, 0.2232, 0.6129], ["As", "2b", 0.5, 0.4296, 0.9162], ["S", "2a", 0, 0.0628, 0.6706], ["S", "2a", 0, 0.3148, 0.8452], ["S", "2a", 0, 0.3834, 0.512], ["S", "2b", 0.5, 0.1324, 0.4167], ["S", "2b", 0.5, 0.1965, 0.0947], ["S", "2b", 0.5, 0.4495, 0.257]], "relaxed_in": "r²SCAN+rVV10", "starting_structure": "a calculated one from the Materials Project", "slab": {"atoms": 100, "thickness_A": 18.1, "surface_cell": {"a": 3.77, "b": 35.13, "gamma": 90.0}}}, "values": {"mean_surface_energy_J_per_m2": null, "ionisation_energy_eV": null, "electron_affinity_eV": null}, "ground_state": {"method": "r²SCAN+rVV10", "program": "dft", "energy_above_hull_meV_per_atom": 20, "magnetic_order": "none"}, "notes_on_the_results": {"notes": ["As cut, the slab has an electric field inside, from a polar cut or from charge that passes between its sides, and it wasn't relaxed. Another termination of this face needn't have one. Such a field tilts a slab's levels, and makes its energy depend on its thickness. So its figures are unreliable, and none is given as a value."], "on_the_method": {"known_error": "None applies, since it gives no value."}}, "run_times": {"this_property": ["The learned potential PET-OMat, first guess at the structure, which DFT may not use (20 atoms): 8 s on 4 vCPUs (Intel Xeon).", "The learned potential PET-OMat, screening and relaxations of candidate slabs, 6 runs: from 39 s (at most 128 atoms, 1 face) to 7.2 min (at most 128 atoms, 13 faces) on 16 vCPUs (AMD EPYC), summing to 20 min.", "r²SCAN+rVV10 single point, 9 runs: from 24 s (20 atoms, 96 k-points) to 2.4 min (100 atoms, 6 k-points, cell with vacuum) on 16 vCPUs (AMD EPYC), summing to 9.3 min.", "r²SCAN+rVV10 single point, 9 runs (20 atoms): from 23 s (36 k-points) to 47 s (12 k-points, cell with vacuum) on 4 vCPUs (AMD EPYC), summing to 4.9 min.", "r²SCAN+rVV10 relaxation in a fixed cell (20 atoms, 10 k-points, cell with vacuum, 11 steps): 59 s on 4 vCPUs (AMD EPYC 9R45).", "r²SCAN+rVV10 relaxation in a fixed cell, 3 runs (10 k-points, cell with vacuum): from 22 s (20 atoms, 5 steps) to 47 s (40 atoms, 9 steps) on 16 vCPUs (AMD EPYC), summing to 1.9 min.", "r²SCAN+rVV10 single point with band energies, 2 runs (40 atoms, bands at 21 k-points, cell with vacuum): 62 s (12 k-points) and 67 s (24 k-points) on 16 vCPUs (AMD EPYC).", "r²SCAN+rVV10 single point with band energies, 2 runs (20 atoms, bands at 1 k-point): 23 s (32 k-points) and 23 s (24 k-points) on 4 vCPUs (AMD EPYC).", "HSE06 single point with band energies (20 atoms, 32 k-points, bands at 1 k-point): 30 s on 32 vCPUs (AMD EPYC).", "HSE06 single point, 2 runs (20 atoms, cell with vacuum): 6.3 min (8 k-points) and 9.2 min (10 k-points) on 16 vCPUs (AMD EPYC).", "Together these used 14 vCPU-hours.", "These runs were for 8 cuts of its faces together."]}}